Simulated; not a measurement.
{"formula": "K2TlRuBr6", "space_group": "P-1", "property": "magnetic ground state among collinear orders", "method": {"name": "r²SCAN+rVV10", "program": "dft", "known_error": "On insulators without a U in our tests, it told rightly whether a magnet has a net moment or is an antiferromagnet in 124 of 135, missed measured ordered moments by 0.4 μB on average, and gave an order to 9 of 22 that really have none. Its competing phases and elements may have used any of our builds. Put on one zero, their energies agreed within 0.13 meV per atom in nine of ten, but about one magnetic run in fifty ended in another state."}, "notes": ["The moments are spins alone, and a site's is that within a sphere whose radius is about 0.4 of its atom's shortest bond. That holds only a third to three quarters of a 4d or 5d ion's spin.", "The values with spin–orbit coupling rest on a further run, with no atom moved and the spins started along c. All the others leave it out.", "Without a U, the gap in r²SCAN+rVV10 of a compound with moments on an open d shell can be several times too narrow.", "The magnetic orders were compared without spin–orbit coupling, which is strong on Ru, and can change which is lowest."], "caution": "Some of these results are doubtful; see the notes after them.", "values": {"magnetic_order": "antiferromagnetic", "kind_of_order_is_decided_in_this_method": true, "net_moment_μB_per_formula_unit": 0.0, "site_moments_μB": {"Ru": [0.78, -0.78]}, "with_spin_orbit": {"sizes_of_spin_moments_μB": {"Ru": 0.77}}, "without_it_on_the_same_k_points": {"sizes_of_spin_moments_μB": {"Ru": 0.78}}, "list_of_orders_from_another_structure_or_filling": [{"order": "the ground state's order (spins opposed in 2/3 of the Ru–Ru pairs at 7.40 Å)", "energy_meV_per_magnetic_atom": -107}, {"order": "spins opposed in 1/3 of the Ru–Ru pairs at 7.40 Å", "energy_meV_per_magnetic_atom": -106}, {"order": "parallel spins", "energy_meV_per_magnetic_atom": 0}, {"order": "spins opposed in all of the Ru–Ru pairs at 7.40 Å", "energy_meV_per_magnetic_atom": 28}]}, "structure": {"cell": {"a": 7.255, "b": 7.518, "c": 7.556, "alpha": 65.2, "beta": 65.11, "gamma": 64.63}, "sites": [["K", "2i", 0.2581, 0.2557, 0.2672], ["Tl", "1a", 0, 0, 0], ["Ru", "1h", 0.5, 0.5, 0.5], ["Br", "2i", 0.188, 0.3607, 0.6863], ["Br", "2i", 0.2818, 0.8127, 0.628], ["Br", "2i", 0.3795, 0.6867, 0.1833]], "relaxed_in": "r²SCAN+rVV10", "starting_structure": "a calculated one from the Alexandria database"}, "ground_state": {"method": "r²SCAN+rVV10", "program": "dft", "energy_above_hull_meV_per_atom": 55}, "notes_on_the_results": {"notes": ["By their coarse meshes of k-points, the list's energies can be several meV off.", "The crystal's relaxation began in space group R-3 with 10 atoms in the primitive cell, and didn't keep that symmetry.", "Spins are opposed in all of the Ru–Ru pairs at 7.26 Å and in all at 7.52 Å. The spins form alternating (110) layers, 5.4 Å apart. With its spins parallel, the net moment is 1.00 μB per formula unit, which counts the spin outside the spheres too.", "This is the lowest state found from seven collinear starts. The list's distances and energies, per Ru, are from rougher runs with fewer k-points, on the structure to which parallel spins first relaxed. With the two compared states relaxed and with the full k-points, this state lies 1.1 meV per Ru below parallel spins. The list leaves out the state without moments, which lies at +158. In the list, the states at 0 and +28 are metals.", "The starting structure's symmetry leaves electrons in a partly filled degenerate level, which this order's lower symmetry splits. Parallel spins weren't found with the same distortion, so the small difference between the two may hold more than a coupling of the spins.", "The list is from before parallel spins gained 115 meV per Ru, so its differences hold much of that gain, and aren't couplings of the spins."]}}